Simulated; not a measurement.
{"formula": "UFeAs", "space_group": "C2/m", "property": "Mössbauer parameters", "of": {"nucleus": "57Fe"}, "method": {"name": "r²SCAN", "program": "dft", "known_error": ""}, "notes": ["The parameters are for atoms at rest. Velocities are for the γ ray of 14.41 keV. The splitting has the sign of eQVzz, for the excited level's tabulated quadrupole moment Q of +160 mb (Stone, IAEA, INDC(NDS)-0833, 2021).", "The isomer shift is against α-iron, at room temperature, from the density at the nucleus by a straight line that is fitted to the measured shifts of 37 sites. A negative field opposes the moment. The field's orbital and dipolar parts are left out. It isn't given as a value for a metal that is under two thirds Fe or has a platinum metal, since in our tests it was 8 to 20 T too small in FeNi, FePt and FeRh, so a small one can even have the wrong sign.", "Spin–orbit coupling is left out, which can move the gradients at and beside U. In our tests it moved some heavy elements' by next to nothing, and Bi's in Bi₂Se₃ by over half.", "The gradients are those of the magnetic state, whose order, uneven filling of the orbitals or slight distortion can give a site a gradient or an asymmetry that the structure's symmetry forbids.", "The remaining notes are on the crystal's structure and ground state.", "r²SCAN puts the magnetic metals Cr, Fe and Co too low in energy beside many of their compounds, so one that has been made can seem unstable, most of all where that element is among its competing phases.", "A partly filled 5f shell has several states in r²SCAN, and a calculation can end in one that is up to 0.1 eV per atom above the lowest, with another gap and another ranking of the magnetic orders. In our tests, r²SCAN's volumes for metals with moments on uranium ran from 4% too small to 7% too large.", "DFT can miss strong correlation in the 5f bands of uranium, so the real states at the Fermi level may be quite different.", "r²SCAN can give a metal moments that are too large, or that the real one lacks, and can choose the wrong order."], "caution": "The crystal's structure or ground state is in some doubt; see the notes after the results.", "values": {"sites": {"Fe": {"isomer_shift_mm_per_s": 0.26, "quadrupole_splitting_mm_per_s": 1.83, "Vzz_1e21_V_per_m2": 11.0, "asymmetry": 0.12, "Vzz_axis": "at 15° to its shortest bond (to U)", "contact_hyperfine_field_T": null, "spin_moment_in_atomic_sphere_μB": 0.36}}}, "structure": {"cell": {"a": 6.462, "b": 4.392, "c": 7.826, "beta": 97.65}, "sites": [["U", "2a", 0, 0, 0], ["U", "2c", 0, 0, 0.5], ["Fe", "4i", 0.2437, 0, 0.1983], ["As", "4i", 0.3802, 0, 0.7334]], "relaxed_in": "r²SCAN", "starting_structure": "a calculated one from the Alexandria database"}, "ground_state": {"method": "r²SCAN", "program": "dft", "energy_above_hull_meV_per_atom": 201, "magnetic_order": "antiferromagnetic"}, "notes_on_the_results": {"notes": ["At Fe the calculation gives a contact hyperfine field of −4.8 T.", "By Löwdin's projections, Fe's d orbitals hold 7.03 electrons, and dxy + dx²−y² − (dxz + dyz)/2 − dz² is +0.01, with z along the axis of Vzz. These counts move charge from anions to cations, so they compare only between sites with like neighbours, and to about 0.03 electron. A positive imbalance makes Vzz more positive, but uneven p orbitals, which aren't counted, often outweigh it.", "The remaining notes are on the crystal's structure and ground state.", "The ground state's moments on uranium are the spins alone, without the orbital moments that spin–orbit coupling brings. The real moments on uranium, and their order, may be quite different, and in many such metals they vanish.", "In its magnetic order, a distortion strains the crystal by up to 0.3% and shifts atoms by up to 0.01 Å, which is averaged out in the structure that is given.", "The ground state's bands, in r²SCAN, touch or overlap only slightly, and that functional can close a real gap.", "Spin–orbit coupling takes the ground state's density of states at the Fermi level from 0.07 to 0.21 per eV per atom."]}, "run_times": {"this_property": ["r²SCAN single point with electric field gradients, 2 runs (12 atoms, spin-polarised): 3.1 min (468 k-points) and 16 min (896 k-points) on 16 vCPUs (Intel Xeon).", "r²SCAN single point (12 atoms, 480 k-points, spin-polarised): 5.2 min on 16 vCPUs (Intel Xeon).", "Together these used 6.5 vCPU-hours."]}}